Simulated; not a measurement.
{"formula": "Ba3FeIr2O9", "space_group": "P6_3/mmc", "property": "surface energy and work function", "of": {"face": "(1 0 -1 1)", "terminations": ["Fe, with Ba2O6 at 1.20 Å beneath it as cut", "BaO, with BaO at 0.77 Å beneath it as cut"]}, "method": {"name": "r²SCAN on a slab", "program": "dft", "known_error": "In our r²SCAN tests on four faces of Fe and Ni, work functions were 0.25 to 1.0 eV too low, and Fe's mean surface energy matched measurement; other magnets' are untested."}, "notes": ["The surface stress is rough: in our test on one face of a metal, it went from 0.8 to 1.9 N/m with the mesh and the thickness.", "The moments are sizes, for each element's outermost atoms, however deep those lie. Each is within a sphere whose radius is about 0.4 of its atom's shortest bond, so a change in that bond at the face changes the value by that alone.", "The cut isn't flat, but goes round some atoms.", "The cut breaks 25.4 Ba–O (2.87 to 2.95 Å), 4.6 Fe–O (2.02 Å) and 1.2 Ir–O (1.97 Å) bonds per nm², for the two new faces together.", "The slab's two sides differ, so its energy and stress are their means, and any pair of numbers is in the order of the terminations.", "The slab's atoms weren't shaken in DFT, so any distortion that orders the orbitals at the face may have been missed. In our tests with a U on six faces whose ions have a choice of orbitals, shaking lowered two surface energies, by 12 and 23%.", "The slab is bare and stoichiometric. A learned potential (PET-OMat) chose its cut and starting positions, from which r²SCAN relaxed it, with its middle held. A reconstruction may have been missed, and no other thickness was tried.", "The values leave out spin–orbit coupling.", "The remaining notes are on the crystal's structure and ground state.", "Without a U, r²SCAN can turn an insulating oxide or halide with moments into a metal.", "The magnetic orders were compared without spin–orbit coupling, which is strong on Ir, and can change which is lowest.", "r²SCAN can give a metal moments that are too large, or that the real one lacks, and can choose the wrong order."], "caution": "Some of these results are doubtful; see the notes after them.", "structure": {"cell": {"a": 5.738, "c": 14.255}, "sites": [["Ba", "2b", 0, 0, 0.25], ["Ba", "4f", "1/3", "2/3", 0.0872], ["Fe", "2a", 0, 0, 0], ["Ir", "4f", "1/3", "2/3", 0.6558], ["O", "6h", 0.514, 0.028, 0.25], ["O", "12k", 0.1681, 0.3362, 0.5798]], "relaxed_in": "r²SCAN", "starting_structure": "a guess, made by putting other elements into another crystal's structure, and relaxing or resizing it with learned potentials", "slab": {"atoms": 90, "thickness_A": 14.1, "surface_cell": {"a": 5.74, "b": 15.37, "gamma": 79.2}}}, "values": {"mean_surface_energy_J_per_m2": 1.0, "work_function_eV": [3.94, 2.96], "mean_tensile_surface_stress_averaged_over_directions_N_per_m": 0.6, "outer_atoms_move_out_from_slab_middle_A": [{"Fe": -0.68}, {"Ba": -0.27, "O": -0.13}], "moment_within_spheres_of_topmost_atoms_μB": [{"Fe": 2.49, "Ir": 0.22}, {"Fe": 3.72, "Ir": 0.31}], "their_moment_within_spheres_in_the_crystal_μB": [{"Fe": 3.8, "Ir": 0.73}, {"Fe": 3.8, "Ir": 0.73}]}, "ground_state": {"method": "r²SCAN", "program": "dft", "energy_above_hull_meV_per_atom": 0, "magnetic_order": "ferromagnetic"}, "notes_on_the_results": {"notes": ["The slab was started in the crystal's magnetic order, and no other was tried, but the spins of some Ir atoms near a face turned over.", "In r²SCAN+U (U = 2.5 eV on Fe) the crystal is a metal. Here it's relaxed and cut without the U, which our slabs keep only for closed shells, or for magnets with a clear gap. The slab's d or f electrons may still have settled in other orbitals than the crystal's, which isn't checked directly.", "Another cut of this face, which the learned potential puts about as low or lower, wasn't calculated to the end or failed a check.", "The remaining notes are on the crystal's structure and ground state.", "The Ir ions lie on a symmetry axis and, by a rough count from the net moment, may have their d level partly filled. Uniform strains that split it led to no clearly lower state, but no run started from a Jahn–Teller distortion that alternates from ion to ion. So r²SCAN could have missed a gap that needs such a distortion, or an order of the orbitals or charges.", "Spin–orbit coupling takes the ground state's density of states at the Fermi level from 0.24 to 0.31 per eV per atom."]}, "run_times": {"this_property": ["The learned potential PET-OMat, first guess at the structure, which DFT may not use (30 atoms): 9 s on 4 vCPUs (AMD EPYC).", "The learned potential PET-OMat, screening and relaxations of candidate slabs, 4 runs: from 87 s (at most 96 atoms, 1 face) to 5.1 min (at most 156 atoms, 6 faces) on 16 vCPUs (AMD EPYC), summing to 12 min.", "r²SCAN relaxation in a fixed cell, 5 runs (spin-polarised, cell with vacuum): from 67 s (30 atoms, 49 k-points, 7 steps) to 38 min (90 atoms, 21 k-points, 13 steps) on 16 vCPUs (Intel Xeon), summing to 76 min.", "r²SCAN single point, 9 runs (spin-polarised): from 60 s (30 atoms, 500 k-points) to 26 min (90 atoms, 40 k-points, cell with vacuum) on 16 vCPUs (Intel Xeon), summing to 75 min.", "Together these used 44 vCPU-hours.", "These runs were for 5 cuts of its faces together."]}}